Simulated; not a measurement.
{"formula": "LaNiBN", "space_group": "P4/nmm", "property": "dilute substitutional solute", "of": {"solute": "Si"}, "method": {"name": "r²SCAN supercell, relaxed in a fixed cell and corrected for its strain", "program": "dft", "known_error": "In pure non-magnetic metals, plain r²SCAN missed 22 measured heats of solution by 0.13 eV on average and up to 0.5, 32 changes of volume by 0.6 Å³ and up to 3.8, with transition metals' the worst, and 18 bindings with a vacancy by 0.07 eV and up to 0.2, and all three heats at saturation were 0.3 to 0.7 eV too high; no compound was checked."}, "notes": ["One atom of Si took the place of one of B or Ni or N or La in a supercell of 64 atoms that repeats every 10.5 Å, and the atoms were relaxed in the fixed cell. Each of four unlike sites was calculated."], "values": {"replaces": "B", "heat_of_solution_from_its_element_eV": -0.75, "chemical_potential_of_the_replaced_atom_for_that_heat_from_its_element_eV": -0.64, "heat_of_solution_at_saturation_eV": 0.66, "change_of_volume_Å3_per_solute_atom": 10.0}, "structure": {"origin_choice": 2, "cell": {"a": 3.736, "c": 7.437}, "sites": [["La", "2c", 0.25, 0.25, 0.3231], ["Ni", "2a", 0.75, 0.25, 0], ["B", "2c", 0.25, 0.25, 0.8589], ["N", "2c", 0.25, 0.25, 0.6645]], "relaxed_in": "r²SCAN", "starting_structure": "a calculated one from the Materials Project"}, "ground_state": {"method": "r²SCAN", "program": "dft", "energy_above_hull_meV_per_atom": 4, "magnetic_order": "none"}, "notes_on_the_results": {"notes": ["Its heat of solution on B is −0.75 eV, counted from Si (space group Fd-3m), so dissolving it gives off heat. That is for the growth of the host that favours the solute most, with a chemical potential, counted from the element at 0 K, of −0.64 eV for B, in equilibrium with solid LaNi₃B from the Materials Project, solid La₂NiB₁₀ (structure by analogy) and solid LaNi₁₂B₆ from the Materials Project. The heat would be 0.06 eV on Ni, 1.40 eV on N and 3.79 eV on La, in the growth that favours each. At saturation the heat on B is 0.66 eV, with chemical potentials, counted from the elements at 0 K, of −1.41 eV for Si and −0.64 eV for B, in equilibrium with solid LaNi₃B from the Materials Project, solid La₂NiB₁₀ (structure by analogy), solid LaNi₁₂B₆ from the Materials Project and solid LaNi₅Si₃ from Alexandria. That heat depends on how stable solid La₂NiB₁₀ and solid LaNi₅Si₃ really are, for which only a predicted structure was used. The higher the heat at saturation, the less dissolves.", "With the Si on B, relaxing moves the nearest atom, N, by 0.29 Å outwards. The Si stays on the site, and as nearest neighbours has 1 N at 1.76 Å. By the cell's stress and the host's bulk modulus, each atom of Si would swell the crystal by 10.0 Å³, or 77% of a mean atom's volume. For the fixed cell's strain, 0.04 eV has been taken off its energy there. For a large misfit, larger cells changed the heats by up to 0.2 eV in our three tests, and may change them by more. This state has no moments, and no run started with one on the solute.", "On Ni the Si would change the volume by +2.7 Å³, and has 4 B at 2.16 Å. On N it would change the volume by +16.6 Å³, and has 1 B at 1.95 Å. On La it would change the volume by +4.7 Å³, ends 1.31 Å off the site, and has 4 Ni at 2.21 Å and 5 B at 2.22 to 2.58 Å.", "No site between the atoms was calculated. Each cell was relaxed again after the Si had been pushed 0.3 Å off its place, so that no symmetry could hold it. That gained no more than 0.02 eV. A lower form may still have been missed. Zero-point motion and the entropy of vibrations are left out."]}, "run_times": {"this_property": ["Choice of a supercell: 3 s on 16 vCPUs (AMD EPYC).", "r²SCAN single point, 3 runs (8 atoms, 1,536 k-points): 18 to 19 s each on 4 vCPUs, summing to 55 s.", "r²SCAN single point, 8 runs (64 atoms): from 40 s (3×3×3 k-mesh, spin-polarised) to 82 s (192 k-points) on 16 vCPUs (AMD EPYC), summing to 7.9 min.", "r²SCAN relaxation in a fixed cell, 12 runs (64 atoms, 3×3×3 k-mesh): from 42 s (6 steps) to 2.1 min (8 steps) on 16 vCPUs (AMD EPYC), summing to 14 min.", "Together these used 5.8 vCPU-hours.", "Its runs, timed or not, include those on the perfect crystal, but not any shared ones behind its elements' energies and its competing phases."]}}